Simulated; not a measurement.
{"formula": "Zr3V3C", "space_group": "Fd-3m", "property": "a calculation that gave no result", "of": {"calculation": "harmonic phonons", "settings": {"functional": "r2SCAN", "listed": true, "wide": true}}, "method": {"name": "harmonic phonons, for the crystal as relaxed in r²SCAN", "program": "dft"}, "notes": ["Those differ slightly, which adds to the error of any difference between the runs, and can by itself fail a check.", "The remaining notes are on the crystal's structure and ground state.", "r²SCAN can give a metal moments that are too large, or that the real one lacks, and can choose the wrong order."], "caution": "The crystal's structure or ground state is in some doubt; see the notes after the results.", "structure": {"origin_choice": 2, "cell": {"a": 12.302}, "sites": [["Zr", "48f", 0.4359, 0.125, 0.125], ["V", "16c", 0, 0, 0], ["V", "32e", 0.2012, 0.2012, 0.2012], ["C", "16d", 0.5, 0.5, 0.5]], "relaxed_in": "r²SCAN", "starting_structure": "a calculated one from the Materials Project"}, "ground_state": {"method": "r²SCAN", "program": "dft", "energy_above_hull_meV_per_atom": 87, "magnetic_order": "antiferromagnetic"}, "notes_on_the_results": {"notes": ["No spectrum is given, since one of its calculations didn't finish.", "The remaining notes are on the crystal's structure and ground state.", "In its magnetic order, a distortion strains the crystal by up to 0.7% and shifts atoms by up to 0.01 Å, which is averaged out in the structure that is given."]}, "run_times": {"this_calculation": ["r²SCAN single point, 17 runs (28 atoms, 6×6×6 k-mesh, spin-polarised): 99 s to 11 min each on 16 vCPUs (AMD EPYC), summing to 2.2 h.", "r²SCAN single point, 8 runs (spin-polarised): from 24 min (28 atoms, 6×6×6 k-mesh) to 3.2 h (56 atoms, 108 k-points) on 16 vCPUs (AMD EPYC), summing to 18 h.", "r²SCAN single point, unfinished (56 atoms, 108 k-points, spin-polarised): 5.0 h on 16 vCPUs (Intel Xeon).", "Together these used 402 vCPU-hours."]}}